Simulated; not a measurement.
{"formula": "Mg5Pd3Zn", "space_group": "P6_3/mcm", "property": "plasma frequency and Fermi velocity", "method": {"name": "r²SCAN", "program": "The DFT code and BoltzTraP2 26.3.1", "known_error": "In our tests on 28 metals, its plasma frequencies missed the measured ones by 13% in the median and were mostly too high, most of all in the magnets Fe and FeSn, at 1.7 and 2.6 times the measured."}, "notes": ["BoltzTraP2 interpolated the bands from 2592 irreducible k-points. The sums over the Fermi surface are at 300 K, without spin–orbit coupling. The plasma frequency is Drude's, unscreened. All electrons are taken to have one mean free path λ, which isn't calculated. Correlations that make electrons heavier are left out."], "values": {"plasma_frequency_eV": 5.72, "rms_fermi_velocity_1e5_m_per_s": 7.28, "resistivity_times_mean_free_path_1e-16_ohm_m2": 12.0, "lowest_plasma_frequency_eV": 5.57, "highest_plasma_frequency_eV": 6.02, "resistivity_times_mean_free_path_along_best_axis_1e-16_ohm_m2": 10.8, "resistivity_times_mean_free_path_along_worst_axis_1e-16_ohm_m2": 12.7}, "structure": {"cell": {"a": 7.947, "c": 5.525}, "sites": [["Mg", "4d", "1/3", "2/3", 0], ["Mg", "6g", 0.3044, 0, 0.25], ["Pd", "6g", 0.6379, 0, 0.25], ["Zn", "2b", 0, 0, 0]], "relaxed_in": "r²SCAN", "starting_structure": "a calculated one from the Alexandria database"}, "ground_state": {"method": "r²SCAN", "program": "dft", "energy_above_hull_meV_per_atom": 76, "magnetic_order": "none"}, "notes_on_the_results": {"notes": ["The plasma frequency is 5.57 eV in the ab plane and 6.02 along c, with a root mean square of 5.72. On their own k-mesh, these sums have 0.40 states per eV and atom at the Fermi level.", "The resistivity times λ is 12.7 × 10⁻¹⁶ Ω m² in the ab plane and 10.8 along c, with a harmonic mean of 12.0."]}, "run_times": {"this_property": ["r²SCAN single point with band energies, 13 runs (18 atoms, 175 k-points): from 10 s (bands at 35 k-points) to 91 s (bands at 864 k-points) on 16 vCPUs (Intel Xeon), summing to 9.1 min.", "BoltzTraP2, band interpolation and Boltzmann transport, 6 runs (18 atoms, 7 bands): from 6 s (35 irreducible k-points) to 58 s (2,592 irreducible k-points) on 4 vCPUs (Intel Xeon), summing to 1.8 min.", "Together these used 2.5 vCPU-hours."]}}